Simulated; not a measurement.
{"fragment": "H2", "formula": "H2", "covered_by": "Cl*, 8 in the cell, or 7.8 a nm²", "face": "Ir(111)", "about": "Part of a network of reactions for the thermal atomic layer deposition of Ir on itself. The slab was cut from the crystal at rev-vdW-DF2's lattice (a = 3.859 Å), and is 11.1 Å thick, with its lowest 67% of atoms held. In rev-vdW-DF2's tests of this slab with Cl, CO and an adatom, a finer k-mesh than the energies' moved an energy of adsorption by up to 0.02 eV (1.0%), a wider cell (where the site was the same) by 0.05 eV (2.3%), and more held layers by 0.06 eV (2.9%), where the percentages are of those energies' mean size.", "method": "Plane-wave PAW DFT in our DFT code. rev-vdW-DF2 made the structures and vibrations, from starts that learned potentials proposed, and r²SCAN+rVV10, optB88-vdW and RPBE are single points on those structures. optB88-vdW is close kin to rev-vdW-DF2, so their agreement shows little. RPBE has no dispersion, so it binds large fragments too weakly, to the slab and to each other. A star marks what is adsorbed. Energies are electronic, with no zero-point energy unless they say so. PET-MAD ran with D3 dispersion. The slab is Ir96, with its lowest 64 atoms held, in a cell of 1.03 nm² by 30 Å, with a dipole correction. Its k-mesh is 2×2 shifted for structures and 3×3 shifted for energies, which are extrapolated from a Gaussian smearing of 0.2 eV. Each energy had a search for lower electronic states. rev-vdW-DF2's also tested for a magnet, and the other methods have spin only where it found one. In a bond or a structure the slab's atoms are marked (s) and the layer's (l), and z is from the slab's highest atom under the layer alone. Atoms count as bonded within 1.22 times the sum of their covalent radii plus 0.1 Å, and hollows of different stacking aren't told apart. Wavenumbers are with the slab held still, so by the reduced mass the stretch of a bond to one of its atoms is too low, by up to about half where that atom is much the lighter. The layer is held still too, so the stretch of a heavy atom's bond to one of its light atoms can be several times too low. The layer's copies are spectators, and whatever the equation names is added to them. Every structure has that same count, which stay whole on the slab but are arranged anew, and its energy is taken against the layer alone, as its own search arranged it, which needn't be the lowest way. What is added can squeeze the spectators into the rest of a small cell, which can cost more than on a wide face at this coverage. Only a metal atom that is added, bare or in a complex, may bond to spectators, and not if one of its ligands is their like. Any other bond to one counts as another species, and so as another step. Whether such a layer would form, or last at a process's temperature, isn't tested here.", "the_layer_alone_in_rev-vdW-DF2": {"copies_by_their_bonds": {"Cl to 1 Ir": 4, "Cl to 3 Ir": 4}}, "known_errors": ["Against 9 binding energies of H, O and small molecules on Ru, Rh and Ir, derived from measurements, the mean absolute error was 0.33 eV (29% of the mean size) in rev-vdW-DF2, 0.49 (43%) in r²SCAN+rVV10, 0.33 (29%) in optB88-vdW and 0.29 (25%) in RPBE. In rev-vdW-DF2, all of them were too strong. RPBE's error is mostly that of NH₃ and two alkanes, which it binds too weakly or not at all. In rev-vdW-DF2, 7 differences between them of over 0.2 eV (0.61 on average) were 25% off, and 100% had the right sign. So rev-vdW-DF2 missed our pass mark (0.2 eV and 25%, with differences under 50% off and 85% right in sign). Trends between faces are barely tested. No measured case had a halogen, a precursor or a large ligand, or was on Mo or a compound.", "That check is of clean faces. Among spectators only two values were checked, water's binding among O on Ru and CO's barrier to burning among O on Rh (with 0.44 of a layer, against the measured 0.5), and the mean absolute error was 0.18 eV (20% of the mean size) in rev-vdW-DF2, 0.33 (37%) in r²SCAN+rVV10, 0.18 (21%) in optB88-vdW and 0.27 (30%) in RPBE. These are too few for a pass.", "A lower arrangement may exist. A fragment that is no step's reactant has seldom had such a start.", "Of 161 random states and tops on covered faces, a search twice as long from another seed found one lower by over 0.1 eV for 29 (18%), by 1.12 eV at most, and only a higher one for 25. It found one for 1 of the 2 that had none.", "In 14 random cases with no spin in the narrower cells, VASP's r²SCAN+rVV10 gave the saddles' heights over their two ends within 0.008 eV of this program's on average (1.0% of their mean size), and 0.04 eV at worst."], "search": "The learned potential PET-MAD relaxed 56 starts, and then 32 changes to the lowest. The starts brought the free molecule down onto the layer or into a hole in it, or took its poses from the clean face, so a lower form may lie behind a barrier. Some were set aside, as it left the surface (5 starts). Another learned potential relaxed the lowest again. DFT relaxed 5 of the proposed structures.", "reaction": "H2(g) → H2*", "its_energy_eV": {"covered": {"rev-vdW-DF2": -0.21, "r²SCAN+rVV10": -0.36, "optB88-vdW": -0.15, "RPBE": 0.08, "range": "0.44 eV, 220% of their mean size (0.21 eV without RPBE)", "signs": "differ, but only by RPBE's"}, "clean": {"rev-vdW-DF2": -0.05, "r²SCAN+rVV10": -0.06, "optB88-vdW": -0.06, "RPBE": 0.02}}, "rise_from_the_clean_face_eV": {"rev-vdW-DF2": -0.16, "r²SCAN+rVV10": -0.31, "optB88-vdW": -0.09, "RPBE": 0.05, "range": "0.36 eV, 236% of their mean size (0.22 eV without RPBE)", "signs": "differ, but only by RPBE's"}, "entrance": {"about": "A rough estimate of what it costs to get through the layer. PET-MAD pressed the molecule through the layer onto the slab and lifted it off in several ways, and DFT relaxed only the highest point of the lowest one or two, with the height of its centre held and springs that keep its bonds from stretching far, which can raise it. A point whose layer then moved by over 0.8 Å is passed over, so the easiest way in may be lower. It lay 2.5 Å from the slab. That is no saddle, it includes any rearranging of the layer, and the factor has no entropy. The layer moved by up to 0.3 Å in that relaxation, so a point further in may lie higher.", "above_the_free_molecule_eV": {"rev-vdW-DF2": 0.23, "r²SCAN+rVV10": 0.21, "optB88-vdW": 0.19, "RPBE": 0.48, "range": "0.29 eV, 105% of their mean size (0.04 eV without RPBE)", "signs": "agree"}, "°C": [200, 300, 400], "log10_Boltzmann_factor": {"rev-vdW-DF2": [-2.5, -2.0, -1.7], "r²SCAN+rVV10": [-2.2, -1.8, -1.6], "optB88-vdW": [-2.0, -1.7, -1.4], "RPBE": [-5.1, -4.2, -3.6], "range": [3.1, 2.5, 2.2], "range_without_RPBE": [0.5, 0.3, 0.3]}}, "in_rev-vdW-DF2": {"bonded": "H to 1 Ir (×2)", "bonded_on_the_clean_face": "no bond to the slab", "bonds_to_the_slab_Å": {"H1–Ir(s)": [1.72], "H2–Ir(s)": [1.72]}, "own_bonds_Å": {"H1–H2": 0.93}, "bader_charge_e": 0.12, "bader_charges_e": {"H1": 0.06, "H2": 0.06}, "work_function_eV": {"the_layer_alone": 6.01, "with_it": 6.01}, "wavenumbers_cm-1": "380 456 546 894 1736 2349", "to_the_nearest_spectators_Å": ["H1–Cl(l) 2.36", "H2–Cl(l) 2.37", "H2–Cl(l) 2.83"], "structure_Å": "H1 0.00 0.00 1.63; H2 -0.46 -0.81 1.63; Ir(s) -0.18 -0.43 -0.02; Cl(l) 1.11 1.96 2.35; Cl(l) -1.60 -2.75 2.35; Cl(l) 2.17 -1.79 1.97"}, "notes": ["H2* is bound differently on the clean face (no bond to the slab), so the two faces' values are of unlike states."], "run_times": ["a search for a fragment's layers with the learned potential PET-MAD (112 atoms): 2,053 s on 16 vCPUs (AMD EPYC).", "anneals by molecular dynamics, and relaxations with a learned potential, and not DFT (104 atoms): 101 s on one shared H100.", "relaxations with a learned potential, and not DFT, 2 runs (104 to 106 atoms): 1 to 2 s each on one shared H100.", "rev-vdW-DF2 relaxation of a slab in our DFT code, 10 runs (104 to 106 atoms): 65 to 507 s each on 16 vCPUs (AMD EPYC, Intel Xeon).", "rev-vdW-DF2 single point on a slab in our DFT code, with a search for lower electronic states, 6 runs (104 to 106 atoms): 75 to 1,119 s each on 16 vCPUs (AMD EPYC, Intel Xeon).", "a search for a fragment's poses with the learned potential PET-MAD (98 atoms): 132 s on 16 vCPUs (AMD EPYC).", "a search for a fragment's poses among spectators with the learned potential PET-MAD (106 atoms): 748 s on 16 vCPUs (Intel Xeon).", "r²SCAN+rVV10 single point on a slab in our DFT code, with a search for lower electronic states, 4 runs (104 to 106 atoms): 242 to 408 s each on 16 vCPUs (AMD EPYC, Intel Xeon).", "optB88-vdW single point on a slab in our DFT code, with a search for lower electronic states, 4 runs (104 to 106 atoms): 56 to 101 s each on 16 vCPUs (AMD EPYC).", "RPBE single point on a slab in our DFT code, with a search for lower electronic states, 4 runs (104 to 106 atoms): 60 to 305 s each on 16 vCPUs (AMD EPYC, Intel Xeon).", "rev-vdW-DF2 force constants of an adsorbate by finite differences in our DFT code (106 atoms): 308 s on 16 vCPUs (AMD EPYC).", "rev-vdW-DF2 relaxation with a molecule's height held in our DFT code, with the learned potential PET-MAD choosing the steps (106 atoms): 85 s on 16 vCPUs (AMD EPYC)."]}